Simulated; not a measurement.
{"formula": "Sr3Zn2As4", "space_group": "C2/m", "property": "optical response and colour of a metal", "method": {"name": "r²SCAN+rVV10", "program": "dft", "known_error": "In our tests on 21 metals, its reflectance near 633 nm missed the measured one by 4 percentage points in the median, but by 19 to 28 in copper, TiN and AuAl₂, and in an earlier test by 38 in VN."}, "notes": ["The spectrum is that of independent particles, without local fields or spin–orbit coupling. The free electrons' damping isn't calculated, but taken as 0.1 eV. The transitions between bands are smeared by 0.1 eV, and their lifetimes, which would smooth peaks and dips, are left out.", "A reflectance is a flat surface's at normal incidence, and the colour is that of its mirror reflection in daylight. They and ε are means over polarisations. The film is free-standing and has that mean ε, and the sunlight is AM1.5G. The sphere is far smaller than the wavelength, and a value for a range is a mean over photon energy."], "caution": "Some of these results are doubtful; see the notes after them.", "structure": {"cell": {"a": 16.078, "b": 4.302, "c": 6.931, "beta": 112.67}, "sites": [["Sr", "2a", 0, 0, 0], ["Sr", "4i", 0.1424, 0, 0.5801], ["Zn", "4i", 0.3283, 0, 0.0314], ["As", "4i", 0.2066, 0, 0.1868], ["As", "4i", 0.4915, 0, 0.3148]], "relaxed_in": "r²SCAN+rVV10", "starting_structure": "a calculated one, made by putting other elements into a structure from the Materials Project or the Crystallography Open Database and relaxing it with the learned potential PET-OMat"}, "values": {"unscreened_plasma_energy_of_free_electrons_eV": null, "polarisation_of_plasmon_and_onset": "none, as they are those of the mean ε", "lowest_plasmon_eV": null, "interband_onset_eV": 1.0, "reflectance_percent": {"450 nm": 40, "550 nm": 36, "633 nm": 33, "650 nm": 32}, "permittivity_at_633_nm": {"ε1": 13, "ε2": 2.4}, "interband_ε2": {"0.5 eV": 0.77, "0.75 eV": 0.6, "1 eV": 1.0, "1.25 eV": 1.3, "1.5 eV": 1.9, "2 eV": 2.5, "3 eV": 12, "5 eV": 9.8}, "colour_CIELAB": {"L*": 66, "a*": -1, "b*": -5, "C*": 6}, "sunlight_absorbed_by_an_opaque_piece_percent": 68, "daylight_through_a_10_nm_film_percent": 48, "width_of_hyperbolic_range_eV": 0.11, "absorption_of_a_small_sphere_in_water_um2_per_um3": {"400 to 700 nm": 4.9, "700 to 1350 nm": 1.1}, "mean_interband_ε2_from_800_to_2500_nm": 1.1}, "ground_state": {"method": "r²SCAN+rVV10", "program": "dft", "energy_above_hull_meV_per_atom": 0, "magnetic_order": "none"}, "notes_on_the_results": {"notes": ["In this method it is a semimetal, whose few free carriers depend on how the Fermi level is smeared. Their plasma energy comes out about 1.2 eV (1.5 along c, 1.4 along b and 0.3 perpendicular to the bc plane), which is too rough to count as a value, and the plasmon gets none either.", "Up to 8 eV, the mean ε₂ of the transitions between bands has a local peak of 15 at 3.9 eV. It first reaches 1 at 1.00 eV.", "At 633 nm, depending on the polarisation, the reflectance runs from 30 to 36%, a contrast of 6 points.", "The absorption of a small sphere of it in water has no strong, clear peak between 0.5 and 5 eV, but rises to 53 μm² per μm³ by 5 eV. The sphere's plasmon needs ε₁ near −3.5 and a small ε₂.", "From 0.3 eV, the lowest energy that is looked at, to 0.41 eV the crystal is hyperbolic: ε₁ is negative for one polarisation and positive for another, and in both larger in size than ε₂. The loss matters least at 0.30 eV, where ε is −17 + 8.6i along c and 10 + 0.53i perpendicular to the bc plane. Its upper end is set by the negative ε₁, and just beyond it ε is −3.4 + 3.5i at 3° from c.", "The remaining notes are on the crystal's structure and ground state.", "The ground state's bands, in r²SCAN+rVV10, touch or overlap only slightly, and that functional can close a real gap."]}, "run_times": {"this_property": ["r²SCAN+rVV10 single point with independent-particle optics (9 atoms, 300 k-points, 77 empty bands): 9.7 min on 16 vCPUs (AMD EPYC)."]}}